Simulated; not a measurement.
{"property": "core-level binding energies and their shifts (XPS)", "surface": "bare cubic TaN(100), distorted", "species": "MoO2Cl2 (dichlorodioxomolybdenum), adsorbed whole. 2 of its O are each bonded to 1 Ta of the surface; 2 of its Cl are each bonded to 1 Ta of the surface; its Mo is bonded to 1 N of the surface.", "structure_from": "r²SCAN+rVV10 in our DFT code relaxed it, after a search with a learned potential. It's the lowest structure found in which the adsorbate stays whole, and its reactions, which may lead lower, weren't searched for. In that functional it lies at -6.75 eV from the clean slab and the free adsorbate.", "series": ["Core levels after adsorption of compounds of Mo on bare cubic TaN(100), distorted, changing the ligands", "Core levels after adsorption of MoO2Cl2 on the bare (100) faces of cubic nitrides and carbides, changing the compound"], "slab": "The slab was cut from the bulk crystal, with 3 atomic layers. The lowest is held at the bulk's places. The best arrangements from annealing with the learned potential PET-MAD-S were at most 0.01 eV lower in DFT. Here its cell has 48 Ta, 48 N, Mo, 2 O and 2 Cl in all, on 1.54 nm², which makes 0.65 of the added species per nm². Real cubic TaN has vacancies. This perfect, thin slab distorts, which lifts one top N in four and lowers the energy by about 0.17 eV for each top Ta. That pattern is this cell's, not a measured one, and an adsorbate can change it. The clean face is metastable, as a rearranged form of a slab of 64 atoms lies about 0.9 eV lower in r²SCAN+rVV10.", "definition": "A binding energy is the energy that takes one electron out of that atom's core shell, with the other electrons relaxed and the nuclei held, as in the main line of an X-ray photoelectron spectrum (XPS). It counts from the Fermi level. For a shift from a gas, the clean face's work function is added. A shift is this line less the other, so that a positive one is a higher binding energy. Its initial-state part is the change in the depth of the shell's Kohn–Sham level without a hole, and its final-state part is the rest, which is negative where the hole is better screened. Satellites, multiplets and vibrations are left out.", "method": "Plane-wave PAW DFT in VASP 6.6.1, in r²SCAN, RPBE and PBEsol, all on that one structure, with a cutoff of 450 eV, real-space projectors, Gaussian smearing of 0.15 eV, a Γ-centred 3×3 mesh, and the Coulomb kernel cut off across the vacuum. The PAW files are Ta_pv, N_GW, Mo_sv, O and Cl_GW. Each energy is the difference of two self-consistent total energies, with and without the hole (ΔSCF). The hole is spherical and has no spin, and the rest of the core is frozen. The runs have no spin. The electron goes to the Fermi level. Our own classical correction, for a charge and its mirror image with the calculated dipole, takes out the repulsion of the hole's periodic images. Charges are Bader's, from critic2, and count the hole's own. They're only a rough guide to a shift, since a hole makes its atom's basin swell, and the border between two atoms of one element moves easily. So a species' gain of Bader electrons overstates what the hole draws from the slab, most of all where its atom is bonded to the surface. A bond here is a distance within about 0.4 Å of the sum of two covalent radii.", "scale": "The calculation gives only differences, so each functional is made to match one measured line of each element, which no shift depends on: Mo 3d5/2 at 227.9 eV from the Fermi level in molybdenum (as given by the X-Ray Data Booklet); Cl 2p3/2 at 207.39 eV in HCl gas (as given by Beach, 1985); O 1s at 539.9 eV in H2O gas (as given by Ozaki et al., 2016); Ta 4f7/2 at 21.6 eV from the Fermi level in tantalum (as given by the X-Ray Data Booklet); N 1s at 405.52 eV in NH3 gas (as given by Jana and Herbert, 2023).", "known_errors": "Our lab check was on faces of metals, clean and with atoms or small molecules. r²SCAN missed 19 measured shifts of the substrate's own top atoms by 0.07 eV on average, or 20% of their mean size (RPBE by 0.06 eV and PBEsol by 0.06 eV), and by 0.1 at most, and had the right sign in 15 of the 15 of 0.2 eV or more. It missed 34 binding energies by 0.20 eV on average, or 0.05% (RPBE by 0.26 eV and PBEsol by 0.27 eV), and by 0.7 at most. In a change of those from one species or surface to another it missed by 0.29 eV, or 23% of the changes' mean size. That met our own marks. It had no case like this one, with such a species on this sort of substrate, so these values' errors may be larger. A transition metal's own line in a compound is less sure: r²SCAN missed 6 measured shifts of Ti, Cr, Fe and Co between gases by 0.45 eV on average, or 18% (HSE06 by 0.30 eV). The scale of Mo and Ta is set in a metallic crystal, and carries over to other materials less well. On such scales r²SCAN's binding energies of gases were off from measurements by -0.1 to +0.1 eV for Sn, -1.2 to -0.3 eV for Ti, -1.1 to -0.3 eV for Cr, +0.3 to +0.4 eV for Fe and +0.2 to +0.9 eV for Co (at most 0.3%), and no other element was tested. A distance between such a line and another element's has that error too, and shifts between like compounds should be surer. On the molecules by which we chose the PAW files, r²SCAN's shifts differed on average from those of all-electron PySCF, whose whole core relaxes, by 0.17 eV for Mo (3%; 4 molecules; 0.04 eV in the final-state part alone), 0.09 eV for Cl (3%; 7 molecules; 0.03 eV in the final-state part alone), 0.03 eV for O (2%; 8 molecules; 0.05 eV in the final-state part alone), 0.19 eV for Ta (6%; 3 molecules; 0.07 eV in the final-state part alone) and 0.04 eV for N (1%; 8 molecules; 0.02 eV in the final-state part alone). In tests on Al, Cu or Ru, a line moved by 0.02 eV on average and 0.07 at most with the holes twice as far apart, at the same coverage (6 holes, in PBEsol); by 0.01 eV on average and 0.02 at most with a finer k-mesh (6 holes, in PBEsol); by 0.04 eV on average and 0.14 at most with a cutoff of 600 eV and exact projectors (6 holes, in r²SCAN). At the top of a tall species the holes' distance moved one by 0.11 eV. No thicker slab of a metal was tested. No shift of a surface species from a free molecule was checked against measurements, and such a one also has the error of the face's vacuum level. The lines are for this coverage, and include the field of the species in the other cells. In three PBEsol tests outside metals, a quarter of the coverage moved a line by 0.14 to 0.37 eV, or 14 to 27% of the species' change to the vacuum level. A line also depends on its structure: bonds 0.02 Å shorter moved one molecule's Hf 4f by 0.22 eV.", "substrate": {"about": "Its own lines are of a hole in a supercell of 128 atoms of the bulk crystal, at the slab's calculated lattice. The scales' crystals have lattices of their own, so even a pure metal's line can differ a little from the one that sets its scale.", "doubt": "Ta's levels in the clean slab's middle lie 0.8 eV higher than the bulk's, from the Fermi level in r²SCAN. So the slab is probably too thin, or too distorted, and its lines and shifts may be off by as much.", "binding_energy_eV": {"Ta 4f7/2": {"r²SCAN": 24.02, "RPBE": 23.92, "PBEsol": 23.89}, "N 1s": {"r²SCAN": 398.42, "RPBE": 398.45, "PBEsol": 398.64}}, "clean_face's_work_function_eV": {"r²SCAN": 3.28, "RPBE": 3.18, "PBEsol": 3.49}, "work_function_with_the_species_in_r²SCAN_eV": 4.02}, "lines": [{"line": "Mo 3d5/2", "atom": "Mo1", "which_is": "Mo in MoO2Cl2, bonded to 2 O and 2 Cl, and to N of the surface", "atoms_like_it_with_itself": 1, "bond_lengths_ang": {"O": [1.95, 1.95], "Cl": [2.58, 2.58], "surface N": [2.13]}, "height_over_the_clean_face's_outermost_heavy_atom_ang": 1.4, "binding_energy_eV": {"r²SCAN": 228.68, "RPBE": 228.59, "PBEsol": 228.59}, "shifts": [{"from": "free MoO2Cl2's Mo bonded to 2 O and 2 Cl", "eV": {"r²SCAN": -7.65, "RPBE": -7.38, "PBEsol": -7.06}, "initial-state_part_in_r²SCAN_eV": -3.76, "final-state_part_in_r²SCAN_eV": -3.89}], "in_r²SCAN": {"bader_charge_without_and_with_the_hole_e": [1.47, 1.12], "species'_gain_of_bader_electrons_with_the_hole": 1.18, "correction_for_the_hole's_images_already_included_eV": 0.0}}, {"line": "Cl 2p3/2", "atom": "Cl2", "which_is": "Cl in MoO2Cl2, bonded to Mo, and to Ta of the surface", "atoms_like_it_with_itself": 2, "bond_lengths_ang": {"Mo": [2.58], "surface Ta": [2.51]}, "height_over_the_clean_face's_outermost_heavy_atom_ang": 1.8, "binding_energy_eV": {"r²SCAN": 199.22, "RPBE": 199.23, "PBEsol": 199.23}, "shifts": [{"from": "free MoO2Cl2's Cl bonded to Mo", "eV": {"r²SCAN": -4.04, "RPBE": -4.02, "PBEsol": -3.85}, "initial-state_part_in_r²SCAN_eV": -1.84, "final-state_part_in_r²SCAN_eV": -2.2}], "in_r²SCAN": {"bader_charge_without_and_with_the_hole_e": [-0.66, -0.03], "species'_gain_of_bader_electrons_with_the_hole": 0.57, "correction_for_the_hole's_images_already_included_eV": -0.02}}, {"line": "O 1s", "atom": "O3", "which_is": "O in MoO2Cl2, bonded to Mo, and to Ta of the surface", "atoms_like_it_with_itself": 2, "bond_lengths_ang": {"Mo": [1.95], "surface Ta": [1.9]}, "height_over_the_clean_face's_outermost_heavy_atom_ang": 1.6, "binding_energy_eV": {"r²SCAN": 530.12, "RPBE": 530.13, "PBEsol": 530.28}, "shifts": [{"from": "free MoO2Cl2's O bonded to Mo", "eV": {"r²SCAN": -4.99, "RPBE": -4.93, "PBEsol": -4.69}, "initial-state_part_in_r²SCAN_eV": -2.32, "final-state_part_in_r²SCAN_eV": -2.67}], "in_r²SCAN": {"bader_charge_without_and_with_the_hole_e": [-1.02, -0.7], "species'_gain_of_bader_electrons_with_the_hole": 0.79, "correction_for_the_hole's_images_already_included_eV": 0.0}}, {"line": "Ta 4f7/2", "atom": "Ta4", "which_is": "surface Ta bonded to 5 N, and to Cl of the species", "atoms_like_it_with_itself": 2, "bond_lengths_ang": {"N": [2.14, 2.2, 2.22, 2.23, 2.28], "species Cl": [2.51]}, "height_over_the_clean_face's_outermost_heavy_atom_ang": -0.7, "binding_energy_eV": {"r²SCAN": 24.12, "RPBE": 23.97, "PBEsol": 23.93}, "shifts": [{"from": "the substrate's own line", "eV": {"r²SCAN": 0.1, "RPBE": 0.05, "PBEsol": 0.04}, "initial-state_part_in_r²SCAN_eV": 0.0, "final-state_part_in_r²SCAN_eV": 0.1}], "in_r²SCAN": {"bader_charge_without_and_with_the_hole_e": [1.98, 1.49], "correction_for_the_hole's_images_already_included_eV": 0.0}}, {"line": "N 1s", "atom": "N5", "which_is": "surface N bonded to 5 Ta, and to Mo of the species", "atoms_like_it_with_itself": 1, "bond_lengths_ang": {"Ta": [2.23, 2.23, 2.24, 2.26, 2.26], "species Mo": [2.13]}, "height_over_the_clean_face's_outermost_heavy_atom_ang": -0.6, "binding_energy_eV": {"r²SCAN": 397.96, "RPBE": 398.04, "PBEsol": 398.24}, "shifts": [{"from": "the substrate's own line", "eV": {"r²SCAN": -0.46, "RPBE": -0.41, "PBEsol": -0.39}, "initial-state_part_in_r²SCAN_eV": -0.54, "final-state_part_in_r²SCAN_eV": 0.08}], "in_r²SCAN": {"bader_charge_without_and_with_the_hole_e": [-1.73, -1.44], "correction_for_the_hole's_images_already_included_eV": 0.0}}, {"line": "Ta 4f7/2", "atom": "Ta6", "which_is": "surface Ta bonded to 5 N, and to O of the species", "atoms_like_it_with_itself": 2, "bond_lengths_ang": {"N": [2.22, 2.23, 2.26, 2.31, 2.41], "species O": [1.9]}, "height_over_the_clean_face's_outermost_heavy_atom_ang": -0.3, "binding_energy_eV": {"r²SCAN": 24.29, "RPBE": 24.08, "PBEsol": 24.01}, "shifts": [{"from": "the substrate's own line", "eV": {"r²SCAN": 0.27, "RPBE": 0.16, "PBEsol": 0.12}, "initial-state_part_in_r²SCAN_eV": -0.23, "final-state_part_in_r²SCAN_eV": 0.5}], "in_r²SCAN": {"bader_charge_without_and_with_the_hole_e": [2.11, 1.71], "correction_for_the_hole's_images_already_included_eV": 0.0}}], "agreement_of_the_functionals": {"shifts_whose_sign_they_agree_on": 5, "shifts_whose_sign_they_disagree_on": 0, "other_shifts_within_0.1_eV_of_zero_in_one_or_more": 1, "their_mean_span": "0.23 eV, or 8% of the shifts' mean size"}, "clean_face's_top_atoms'_binding_energies_in_r²SCAN_eV": ["N bonded to 5 Ta, 0.0 Å deep: 397.65", "Ta bonded to 5 N, 0.7 Å deep: 23.85", "N bonded to 5 Ta, 0.6 Å deep: 397.33"], "structure": {"about": "In Å, with z along the outward normal. The atoms with lines are numbered, and the rest of the species and the slab's nearest atoms follow.", "cell_ang": [[12.409, 0.0, 0.0], [0.0, 12.409, 0.0], [0.0, 0.0, 17.0]], "atoms": ["Mo1 0.00 0.00 0.00", "Cl2 -1.92 1.67 0.41", "O3 1.31 1.44 0.13", "Ta4 -2.05 1.68 -2.10", "N5 -0.59 0.00 -2.05", "Ta6 1.12 1.46 -1.76", "O 1.31 -1.44 0.13", "Cl -1.92 -1.67 0.41", "Ta 1.12 -1.46 -1.76", "N -3.56 3.19 -1.92", "N -0.38 3.10 -1.92", "N -1.95 1.35 -4.29", "N 2.76 0.00 -2.09", "Ta -2.05 -1.68 -2.10", "Ta -0.21 0.00 -4.26", "N -3.59 0.00 -2.01", "N 2.69 3.12 -2.00", "N 1.12 1.71 -4.16", "Ta -3.34 3.06 -4.15", "Ta -0.60 3.09 -4.15", "N -1.95 -1.35 -4.29", "N 2.69 -3.12 -1.99", "Ta -1.87 4.77 -2.13", "N -0.38 -3.10 -1.92", "Ta -3.69 0.00 -4.16", "Ta -5.22 1.63 -2.13", "Ta 2.51 0.00 -4.25", "N 1.12 -1.71 -4.16", "N -3.56 -3.19 -1.92", "Ta 4.34 1.66 -2.13", "Ta 0.98 4.77 -2.11", "Ta 2.79 3.07 -4.23"]}, "run_times": ["the ground state of a slab in VASP, in PBEsol and then RPBE and then r²SCAN (101 atoms): 1,645 s on 16 vCPUs (AMD EPYC).", "a core hole of a slab in VASP, in PBEsol and then RPBE and then r²SCAN, 6 runs (101 atoms): 1,902 to 3,089 s each on 16 vCPUs (AMD EPYC, Intel Xeon)."]}